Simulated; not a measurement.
{"formula": "VRuPt2", "space_group": "P4/mmm", "property": "Bader charges", "method": {"name": "r²SCAN, with Bader's analysis of the density", "program": "our DFT code", "known_error": "In our tests on over 100 crystals, our DFT code's and VASP's mean charges of an element differed by 0.01 e in the median, and by about 0.3 e at most, in perchlorates, where our DFT code's match a calculation with all the electrons."}, "notes": ["A Bader charge is not an oxidation state: in a salt it's usually smaller, and in an alloy it also counts how the atoms share the space.", "Our own script averages the atoms' charges, and gives any maximum of the density on a bond between two like atoms of a non-metal or metalloid to those atoms.", "Electrons between the atoms, as in an electride, count as an atom's unless the density has a maximum there.", "The values leave out spin–orbit coupling.", "The remaining notes are on the crystal's structure and ground state.", "r²SCAN can give a metal moments that are too large, or that the real one lacks, and can choose the wrong order."], "values": {"mean_charges_e": {"V": 1.34, "Ru": -0.02, "Pt": -0.66}, "mean_basin_volumes_Å3": {"V": 9.1, "Ru": 14.5, "Pt": 16.7}}, "structure": {"cell": {"a": 3.794, "c": 3.955}, "sites": [["V", "1a", 0, 0, 0], ["Ru", "1c", 0.5, 0.5, 0], ["Pt", "2e", 0, 0.5, 0.5]], "relaxed_in": "r²SCAN", "starting_structure": "a calculated one from the Alexandria database"}, "ground_state": {"method": "r²SCAN", "program": "our DFT code", "energy_above_hull_meV_per_atom": 28, "magnetic_order": "ferrimagnetic"}, "run_times": {"this_property": ["Our DFT code, r²SCAN single point with Bader charges (4 atoms, 3,564 k-points, spin-polarised): 87 s on 4 vCPUs (AMD EPYC)."]}}